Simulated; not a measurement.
{"formula": "Y2Ir4AlGe3", "space_group": "P-4m2", "property": "orbital make-up of the electronic states", "method": {"name": "r²SCAN, with Löwdin's projections of the states", "program": "our DFT code", "known_error": "In our tests on 61 crystals, our DFT code and VASP agreed within 0.05 eV on a centre and 1 point on a share nine times in ten, but another choice of orbitals often changes a share by 10 to 60% of itself, and typically moves a centre by 0.1 eV, or by 0.3 for an early metal's d and 0.7 for a metal's p."}, "notes": ["Our DFT code projects the states on free atoms' orbitals, made orthogonal by Löwdin's method, and our own script averages over energy, so counts and shares are approximate.", "A shell's centre is the mean energy of the middle 80% of its filled states, over all its element's atoms, and its marks are the means around their 10% and 90% points. Its count includes its share of the bonds, so a formally empty shell has one too.", "Energies are from the Fermi level, and states are counted down to −12 eV, or −17 for Y 4d, Al 3p, Ge 4s and Ge 4p. A shell may have gaps between its marks, so its centre is a mean and needn't be a level. Weight in a distant band can pull a mark far out, and the centre too.", "Densities of states are of both spins, and are converged to about 5%, except beside narrow peaks and in dips. Those at the Fermi level are averaged over about 0.1 eV, so beside a steep edge they take in its tail.", "The rest of the states lies in shells that aren't named, such as most elements' outer s, or in no orbital, as between the atoms. Most metals' empty p shells aren't projected on, so their neighbours' counts and shares take in part of that weight.", "The d shell of Y is wide enough to take in part of the neighbours' states, so its weight in the filled states and at the Fermi level can be too high.", "These states are calculated without spin–orbit coupling, which would split Ir 5d."], "structure": {"cell": {"a": 4.137, "c": 10.329}, "sites": [["Y", "2g", 0, 0.5, 0.2474], ["Ir", "1a", 0, 0, 0], ["Ir", "1b", 0.5, 0.5, 0], ["Ir", "2g", 0, 0.5, 0.6352], ["Al", "1c", 0.5, 0.5, 0.5], ["Ge", "1d", 0, 0, 0.5], ["Ge", "2g", 0, 0.5, 0.8688]], "relaxed_in": "r²SCAN", "starting_structure": "a calculated one from the Alexandria database"}, "values": {"filled_shells": {"Y 4d": {"electrons_per_atom": 2.0, "centre_eV": -2.9, "lower_mark_eV": -7.8, "upper_mark_eV": -0.3}, "Ir 5d": {"electrons_per_atom": 8.1, "centre_eV": -3.12, "lower_mark_eV": -5.4, "upper_mark_eV": -1.3}, "Al 3p": {"electrons_per_atom": 2.0, "centre_eV": -4.02, "lower_mark_eV": -9.3, "upper_mark_eV": -0.5}, "Ge 4s": {"electrons_per_atom": 1.3, "centre_eV": -9.83, "lower_mark_eV": -11.1, "upper_mark_eV": -4.3}, "Ge 4p": {"electrons_per_atom": 2.9, "centre_eV": -4.29, "lower_mark_eV": -6.6, "upper_mark_eV": -1.0}}, "states_at_the_fermi_level_per_eV_per_atom": 0.6, "mean_states_per_eV_per_atom_in_ranges_from_the_fermi_level": {"−1.5 to 0 eV": 0.47, "−0.3 to 0 eV": 0.58, "0 to 0.3 eV": 0.5, "0 to 1.5 eV": 0.44}, "shares_at_the_fermi_level_percent": {"Ir 5d": 34, "Y 4d": 27, "Ge 4p": 21, "Al 3p": 9, "Ge 4s": 2, "the rest": 8}, "states_at_the_fermi_level_per_eV_per_atom_of_its_element": {"Y 4d": 0.82, "Ir 5d": 0.51, "Al 3p": 0.53, "Ge 4s": 0.034, "Ge 4p": 0.42}}, "ground_state": {"method": "r²SCAN", "program": "our DFT code", "energy_above_hull_meV_per_atom": 64, "magnetic_order": "none"}, "notes_on_the_results": {"notes": ["Within 1.5 eV of the Fermi level the density of states, per eV and atom and averaged over about 0.1 eV, is highest (0.60) at the Fermi level. Within 1.5 eV of the Fermi level it is lowest (0.31) at +0.40 eV."]}, "run_times": {"this_property": ["Our DFT code, r²SCAN single point with density of states (10 atoms, 324 k-points, 1,792-point k-mesh for the density of states): 32 s on 16 vCPUs (AMD EPYC)."]}}